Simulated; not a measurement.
{"formula": "Tl3AcOs2O9", "space_group": "P-3m1", "property": "magnetic ground state among collinear orders", "method": {"name": "r²SCAN", "program": "dft", "known_error": "On oxides and halides that come out as metals without a U in our tests, it told rightly whether a magnet has a net moment or is an antiferromagnet in 25 of 44, and gave moments to 32 of 38 that have no magnetic order."}, "notes": ["The moments are spins alone, and a site's is that within a sphere whose radius is about 0.4 of its atom's shortest bond. That holds only a third to three quarters of a 4d or 5d ion's spin.", "A label such as O2 counts that element's sites, in the structure's order.", "Without a U, r²SCAN can turn an insulating oxide or halide with moments into a metal.", "The magnetic orders were compared without spin–orbit coupling, which is strong on Os, and can change which is lowest.", "r²SCAN can give a metal moments that are too large, or that the real one lacks, and can choose the wrong order."], "caution": "Some of these results are doubtful; see the notes after them.", "structure": {"cell": {"a": 5.832, "c": 7.589}, "sites": [["Tl", "1a", 0, 0, 0], ["Tl", "2d", "1/3", "2/3", 0.3051], ["Ac", "1b", 0, 0, 0.5], ["Os", "2d", "1/3", "2/3", 0.8545], ["O", "3e", 0.5, 0, 0], ["O", "6i", 0.1826, 0.8174, 0.7155]], "relaxed_in": "r²SCAN", "starting_structure": "a calculated one from the Alexandria database"}, "values": {"magnetic_order": "antiferromagnetic", "kind_of_order_is_decided_in_this_method": true, "net_moment_μB_per_formula_unit": 0.0, "site_moments_μB": {"Os": [0.55, -0.55], "O2": [0.07, -0.07]}, "with_spin_orbit": {"sizes_of_spin_moments_μB": {"Os": 0.47}}, "without_it_on_the_same_k_points": {"sizes_of_spin_moments_μB": {"Os": 0.55}}, "list_of_orders": [{"order": "the ground state's order (spins opposed in 2/3 of the Os–Os pairs at 4.03 Å and 2/3 at 6.35 Å)", "energy_meV_per_magnetic_atom": -26}, {"order": "spins opposed in all of the Os–Os pairs at 4.03 Å and all at 6.35 Å", "energy_meV_per_magnetic_atom": -26}, {"order": "spins opposed in all of the Os–Os pairs at 4.03 Å and none at 6.35 Å", "energy_meV_per_magnetic_atom": -23}, {"order": "spins opposed in 2/3 of the Os–Os pairs at 4.03 Å and 1/3 at 6.35 Å", "energy_meV_per_magnetic_atom": -21}, {"order": "no moments", "energy_meV_per_magnetic_atom": 0}]}, "ground_state": {"method": "r²SCAN", "program": "dft", "energy_above_hull_meV_per_atom": 85}, "notes_on_the_results": {"notes": ["The values with spin–orbit coupling rest on a further run, with no atom moved and the spins started along c. All the others leave it out. A first run with the coupling lost most or all of the spin moments, or their order, so the values with it are from a repeat, which started from larger moments and ended lower in energy.", "By their coarse meshes of k-points, the list's energies can be several meV off.", "Spins are opposed in 2/3 of the Os–Os pairs at 4.03 Å and in 2/3 at 5.83 Å. The spins form alternating (102) layers, 3.0 Å apart. The pairs that O bridges at over 140° are Os–O–Os at 4.03 Å (180°), 2/3 opposed.", "This is the lowest state found from 17 collinear starts. The list's distances and energies, per Os, are from rougher runs with fewer k-points, on one structure close to the final one. With the two compared states relaxed and with the full k-points, this state lies 13.5 meV per Os below the state without moments. The list leaves out further states, from −21 up.", "In its magnetic order, a distortion shifts atoms by up to 0.01 Å, which is averaged out in the structure that is given."]}}